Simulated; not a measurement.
{"formula": "Cs2AgIrF6", "space_group": "Fm-3m", "property": "refractive index and optical absorption", "method": {"name": "r²SCAN with spin–orbit coupling, by independent particles, with the shift that would give HSE06's gap without the coupling, and without excitons, local fields or phonons", "program": "dft", "known_error": "In our tests it missed 15 measured gaps of compounds of Tl, Pb or Bi by 0.4 eV on average, mostly too low, and eight refractive indices were 4% too high."}, "notes": ["Each transition is smeared by 0.1 eV, which limits how well an onset is placed.", "If this gap lies between the filled and the empty d levels of Ir, excitations within that shell can absorb light far below it.", "The onsets share the error of HSE06's gap. We have no test on such crystals, and in our tests on nine compounds of Pd, Pt or Ir without moments, none an oxide, fluoride or chloride, HSE06 missed the measured gap by 0.3 eV on average, either way.", "The remaining notes are on the crystal's structure and ground state.", "r²SCAN puts Cu's and Ag's filled d levels too high, so such a compound's gap is typically 1 to 2 eV too narrow, and can close.", "With spin–orbit coupling a gap in r²SCAN is usually too narrow, so it needn't be nearer the real one than the gap without."], "structure": {"cell": {"a": 8.898}, "sites": [["Cs", "8c", 0.25, 0.25, 0.25], ["Ag", "4a", 0, 0, 0], ["Ir", "4b", 0.5, 0.5, 0.5], ["F", "24e", 0.272, 0, 0]], "relaxed_in": "r²SCAN", "starting_structure": "a calculated one from the Alexandria database"}, "values": {"refractive_index_at_long_wavelengths": 1.68, "electronic_permittivity": 2.81, "refractive_index_at_589_nm": 1.7, "abbe_number": 44, "onset_of_direct_absorption_at_1_per_μm_eV": 4.37, "onset_above_band_gap_eV": 1.12, "onset_of_direct_absorption_at_10_per_μm_eV": 5.47, "direct_absorption_at_589_nm_per_μm": 0, "efficiency_of_an_ideal_solar_cell_0.5_μm_thick_by_direct_absorption_percent": 0.1}, "ground_state": {"method": "r²SCAN", "program": "dft", "energy_above_hull_meV_per_atom": 37, "magnetic_order": "none"}, "notes_on_the_results": {"notes": ["Every transition is moved up by 1.57 eV, which without the coupling would make the least direct gap 3.58 eV, as in HSE06. The coupling narrows r²SCAN's least direct gap by 0.33 eV, to 1.67 eV, which the shift makes 3.25 eV. It narrows r²SCAN's band gap by 0.33 eV, and the same change turns the 3.58 eV in HSE06 into 3.25 eV.", "Direct absorption that is under 1 per μm, but can still matter in a thick piece, begins at the least direct gap of 3.25 eV.", "Up to 10 eV, the mean ε₂, smoothed by 0.1 eV, has peaks of 2.2 at 6.3 eV and 2.4 at 9.4 eV.", "Without the coupling, by the same functional and shift, absorption would reach 1 per μm at 5.33 eV, which is 1.75 eV above its band gap of 3.58 eV; the index at 589 nm would be 1.70; the Abbe number would be 45.0; a film's efficiency would be 0.0%."]}, "run_times": {"this_property": ["HSE06 single point (10 atoms, 4×4×4 k-mesh): 10 s on 16 vCPUs (Intel Xeon).", "r²SCAN+SOC single point with band energies (10 atoms, 4×4×4 k-mesh, with a search for the band edges over many further k-points): 7 s on 16 vCPUs (Intel Xeon).", "r²SCAN+SOC single point with independent-particle optics (10 atoms, 5×5×5 k-mesh, 30×30×30 k-mesh for the optics, 178 bands): 10 min on 16 vCPUs (Intel Xeon).", "r²SCAN single point with independent-particle optics (10 atoms, 5×5×5 k-mesh, 30×30×30 k-mesh for the optics, 89 bands): 46 s on 16 vCPUs (Intel Xeon).", "r²SCAN single point with independent-particle optics (10 atoms, 5×5×5 k-mesh, 89 bands, k·p interpolation between the k-points): 37 s on 4 vCPUs (Intel Xeon).", "Together these used 3.1 vCPU-hours."]}}